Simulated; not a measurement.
{"formula": "SrZnPF", "space_group": "P4/nmm", "property": "point defect", "of": {"defect": "C on P's site"}, "method": {"name": "HSE06 supercell at one k-point, with the atoms held where r²SCAN left them after a search in PBEsol, and corrected for its size", "program": "VASP 6.6.1, with our DFT code for the band gap and the permittivities, and pydefect 0.10.1 for the correction", "known_error": "Only two deep acceptors' levels were checked, which were 0.06 and 0.13 eV deeper than measured; it binds localised holes less deeply than our study in r²SCAN, by up to 2 eV in the widest gaps."}, "notes": ["Charges from +1 to −1 were calculated, in a supercell of 64 atoms whose images lie 11.4 Å apart. There, at one mean-value k-point, away from Γ, VASP relaxed seven defect structures with PBEsol, and then, with r²SCAN, the best at each charge that the defect held. A relaxation stops, often at its first step in the second functional, once it is predicted to gain under 4 meV more in the first or 8 meV in the second, and that gain is counted. One that runs out of steps may have up to 50 meV left. The size correction (after Kumagai and Oba) uses a static permittivity of 12.1 to 16.5 by axis.", "Only the nearest neighbours are listed, so longer bonds may be left out.", "The remaining notes are on the crystal's structure and ground state.", "The gap in r²SCAN is typically 20 to 30% too narrow, by our tests."], "structure": {"origin_choice": 2, "cell": {"a": 4.013, "c": 9.014}, "sites": [["Sr", "2c", 0.25, 0.25, 0.3412], ["Zn", "2a", 0.75, 0.25, 0], ["P", "2c", 0.25, 0.25, 0.8392], ["F", "2b", 0.75, 0.25, 0.5]], "relaxed_in": "r²SCAN", "starting_structure": "a measured one from the Crystallography Open Database"}, "values": {"host_band_gap_eV": 1.71, "stable_charges": [0, -1], "further_charges_may_be_stable": true, "transition_levels": [{"charges": "0/-1", "above_valence_band_eV": 0.56, "below_conduction_band_eV": 1.15}]}, "ground_state": {"method": "r²SCAN", "program": "our DFT code", "energy_above_hull_meV_per_atom": 0, "magnetic_order": "none"}, "notes_on_the_results": {"notes": ["VASP then ran HSE06 on two of the defect's structures and on the perfect cell, with the atoms held. Those are the states that were stable in r²SCAN or might become so, and the hybrid hasn't tested any other charge. The valence-band top is the perfect cell's highest level, moved by r²SCAN's step from its k-point to the true top, and the gap of 1.7 eV is HSE06's by our DFT code.", "As the Fermi level rises through the gap, the defect's charge goes from 0 to −1. (0/−1) lies 0.56 eV above the valence-band top and 1.15 eV below the conduction-band bottom. No positive state was found to be stable in the gap (but no starting structure put a second hole into the first one's distortion).", "Counting from the valence-band top, the study from r²SCAN's energies, in the same gap, has (0/−1) at 0.60 eV. That study's energy at a charge of 0 isn't plain r²SCAN's, whose self-interaction tends to spread a carrier. The trapped hole's energy is taken from its orbital, as calculated in the same structure without that carrier.", "At a charge of −1, it has 4 Zn at 2.14 Å and 4 Sr at 3.29 Å, where P had 4 Zn at 2.48 Å and 4 Sr at 3.27 Å. At a charge of 0, with one unpaired electron and 66% of the atoms' spin on one C, it has 4 Zn at 2.11 Å, where P had 4 Zn at 2.48 Å and 4 Sr at 3.27 Å (of which 4 Sr are now 3.52 Å away), and lies 0.4 Å off the site.", "With self-interaction taken out, the study in r²SCAN traps a hole 0.60 eV from the valence-band top, at a charge of 0. Methods can differ by half an eV or more on such a carrier, even on one structure."]}, "run_times": {"this_property": ["Our DFT code, r²SCAN single point (8 atoms, 64 k-points): 5 s on 4 vCPUs (AMD EPYC).", "Our DFT code, HSE06 single point (8 atoms, 147 k-points): 21 s on 16 vCPUs (AMD EPYC).", "Our DFT code, r²SCAN single point with band energies (8 atoms, 128 k-points, bands at 4 k-points): 7 s on 4 vCPUs (AMD EPYC).", "Our DFT code, r²SCAN DFPT Γ-point phonons, permittivity and Born charges with their ground state (8 atoms, 144 k-points, 1,152-point k-mesh for the density and further k-points of its own for the field's response): 47 s on 16 vCPUs (AMD EPYC).", "pydefect, finite-size charge corrections, 10 runs: 2 to 4 s each on 4 vCPUs, summing to 29 s.", "Its runs, timed or not, include those on the perfect crystal, and the semilocal search for the defect's structures."]}}